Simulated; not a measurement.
{"formula": "Hf2MoCo", "space_group": "P4/mmm", "property": "magnetic ground state among collinear orders", "method": {"name": "r²SCAN", "program": "dft", "known_error": "On metals of V to Ni other than oxides and halides in our tests, it told rightly whether a magnet has a net moment or is an antiferromagnet in 82 of 96, made strong magnets' net moments 14% too large on average, and gave moments to 13 of 22 that have no magnetic order. Its competing phases and elements may have used any of our builds. Put on one zero, their energies agreed within 0.13 meV per atom in nine of ten, but about one magnetic run in fifty ended in another state."}, "notes": ["The moments are spins alone, and a site's is that within a sphere whose radius is about 0.4 of its atom's shortest bond.", "The values with spin–orbit coupling rest on a further run, with no atom moved and the spins started along c. All the others leave it out.", "r²SCAN puts the magnetic metals Cr, Fe and Co too low in energy beside many of their compounds, so one that has been made can seem unstable, most of all where that element is among its competing phases.", "Plain r²SCAN's moments in the antiferromagnetic metals that we tested were about right where the measured ones are large, but 1 to 2 μB too high where those are about 2 μB or less. Plain r²SCAN also gives moments, small or large, to many metals that have no magnetic order."], "caution": "Some of these results are doubtful; see the notes after them.", "values": {"magnetic_order": "antiferromagnetic", "kind_of_order_is_decided_in_this_method": true, "net_moment_μB_per_formula_unit": 0.0, "site_moments_μB": {"Co": [1.16, -1.16]}, "with_spin_orbit": {"sizes_of_spin_moments_μB": {"Co": 1.14}}, "without_it_on_the_same_k_points": {"sizes_of_spin_moments_μB": {"Co": 1.15}}, "list_of_orders": [{"order": "the ground state's order (spins opposed in none of the Co–Co pairs at 3.25 Å and all at 4.56 Å)", "energy_meV_per_magnetic_atom": -12.5}, {"order": "spins opposed in none of the Co–Co pairs at 3.25 Å and half at 4.56 Å", "energy_meV_per_magnetic_atom": -11.3}, {"order": "spins opposed in none of the Co–Co pairs at 3.25 Å and 3/4 at 4.56 Å", "energy_meV_per_magnetic_atom": -9.6}, {"order": "parallel spins", "energy_meV_per_magnetic_atom": 0}, {"order": "spins opposed in all of the Co–Co pairs at 3.25 Å and all at 4.56 Å", "energy_meV_per_magnetic_atom": 55}]}, "structure": {"cell": {"a": 4.567, "c": 3.245}, "sites": [["Hf", "2e", 0, 0.5, 0.5], ["Mo", "1a", 0, 0, 0], ["Co", "1c", 0.5, 0.5, 0]], "relaxed_in": "r²SCAN", "starting_structure": "a calculated one from the Alexandria database"}, "ground_state": {"method": "r²SCAN", "program": "dft", "energy_above_hull_meV_per_atom": 123}, "notes_on_the_results": {"notes": ["By their coarse meshes of k-points, the list's energies can be several meV off.", "Spins are parallel out to 3.25 Å, and opposed in all of the Co–Co pairs at 4.57 Å and in all at 5.60 Å. The spins form alternating (110) layers, 3.2 Å apart.", "This is the lowest state found from 11 collinear starts. The list's distances and energies, per Co, are from rougher runs with fewer k-points, on the structure relaxed from parallel spins. With the two compared states relaxed and with the full k-points, this state lies 12.8 meV per Co below parallel spins. The list leaves out further states, from +48 up."]}}